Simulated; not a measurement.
{"formula": "ZnNi4O6", "space_group": "Cmcm", "property": "magnetic moments under pressure", "method": {"name": "r²SCAN+U (U = 2.4 eV on Ni), from cells of slightly less and more volume with the shape and atoms relaxed, at 0 K", "program": "dft", "known_error": "In our tests of r²SCAN on three strongly magnetic metals, the net moment's fall with pressure was within 12% of the measured one in two of them, but three times too small in YFe₂, and in 29 crystals whose d ln m/d ln V was 1 or more, another meta-GGA found no magnetic order in half, and typically differed by a factor of two in the rest."}, "notes": ["The remaining notes are on the crystal's structure and ground state.", "r²SCAN+U can choose the wrong magnetic order, or give one to a crystal that really has none."], "caution": "Some of these results are doubtful; see the notes after them.", "structure": {"cell": {"a": 2.87, "b": 9.626, "c": 14.773}, "sites": [["Zn", "4c", 0, 0.155, 0.25], ["Ni", "8f", 0, 0.0967, 0.6359], ["Ni", "8f", 0, 0.3638, 0.5445], ["O", "4a", 0, 0, 0], ["O", "4c", 0, 0.8007, 0.25], ["O", "8f", 0, 0.2771, 0.075], ["O", "8f", 0, 0.4536, 0.6596]], "relaxed_in": "r²SCAN+U (U = 2.4 eV on Ni)", "starting_structure": "a calculated one from the Materials Project"}, "values": {"log_moment_slope_with_log_volume": 0.35, "hydrostatic_bulk_modulus_GPa": 192}, "ground_state": {"method": "r²SCAN+U", "program": "dft", "energy_above_hull_meV_per_atom": 92, "magnetic_order": "ferrimagnetic", "kind_of_order_is_decided_in_this_method": false}, "notes_on_the_results": {"notes": ["With 2% less and more volume (steps of 0.02 in ln V), and the shape and atoms relaxed, in the same magnetic order, the pressure changes by +4.02 and −3.66 GPa, which is a bulk modulus of 192 GPa. Each 1% of volume changes a by 0.32%, b by 0.29% and c by 0.40%.", "The integral of the spin density's size, which is 0.64 μB per atom, changes by −0.70% when squeezed and by +0.69% when stretched, so d ln m/d ln V is 0.35. The net moment doesn't change.", "Its elastic constants didn't settle whether the structure is mechanically stable, and these results are for it with its symmetry kept.", "The remaining notes are on the crystal's structure and ground state.", "The magnetic order is undecided, since the lowest states are too close to rank with confidence.", "In its magnetic order, a distortion shifts atoms by up to 0.02 Å, which is averaged out in the structure that is given.", "The crystal comes out as a metal with its U, which suits insulators: a U favours moments, and an order of charges or orbitals that would open a gap can be missed."]}, "run_times": {"this_property": ["r²SCAN+U relaxation in a fixed cell, 6 runs (22 atoms, 480 k-points, spin-polarised): from 2.3 min (5 steps) to 8.8 min (6 steps) on 16 vCPUs, summing to 25 min."]}}